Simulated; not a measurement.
{"formula": "NOF", "space_group": "P2_12_12_1", "property": "effective masses", "method": {"name": "r²SCAN+rVV10 without spin–orbit coupling or phonons, as the bare bands' conductivity masses, averaged over each edge's carriers at 300 K", "program": "The DFT code and BoltzTraP2 26.3.1"}, "notes": ["A carrier's mass is the harmonic mean over directions.", "The distance to the next band is the least at one k-point, among the states within 0.1 eV of the edge.", "Values are capped at 50 mₑ. A heavier mass is only rough, and the interpolation's noise can make it far too light.", "Coordinates of k are in the reciprocal axes of the conventional cell.", "The remaining notes are on the crystal's structure and ground state.", "In a crystal of molecules, the gap in r²SCAN+rVV10 was typically 35 to 45% narrower than by G₀W₀ in our tests."], "structure": {"cell": {"a": 3.836, "b": 4.151, "c": 10.08}, "sites": [["N", "4a", 0.1823, -0.0133, 0.0904], ["O", "4a", 0.0866, 0.0499, 0.6543], ["F", "4a", 0.0078, 0.3507, 0.1233]], "relaxed_in": "r²SCAN+rVV10", "starting_structure": "a calculated one from the Materials Project"}, "values": {"electron_mass_mₑ": 4.7, "electron_masses_by_direction_mₑ": {"along a": 2.2, "along b": 5.7, "along c": "over 50"}, "electron_density_of_states_mass_mₑ": 7.5, "effective_density_of_conduction_states_at_300_K_per_cm3": 5.1e+20, "conduction_bottom_at": "Γ", "distance_to_the_next_conduction_band_eV": 0.0, "hole_mass_mₑ": 8.6, "hole_masses_by_direction_mₑ": {"along b": 3.4, "along a": 20, "along c": "over 50"}, "hole_density_of_states_mass_mₑ": 16, "effective_density_of_valence_states_at_300_K_per_cm3": 1.6e+21, "valence_top_at": "zone-boundary point k = (0, 0.5, 0.5)", "distance_to_the_next_valence_band_eV": 0.0}, "ground_state": {"method": "r²SCAN+rVV10", "program": "dft", "energy_above_hull_meV_per_atom": 0, "magnetic_order": "none"}, "notes_on_the_results": {"notes": ["Electrons, whose edge lies at Γ: 2.21 mₑ along a, 5.69 along b and 87 along c, with a harmonic mean of 4.70. Their density-of-states mass, with all bands and valleys, is 7.48 mₑ. At the edge's own wavevector, the next band lies 0.02 eV higher. Among the states within 0.1 eV of the edge, that vertical distance falls to zero.", "Holes, whose edge lies at the zone-boundary point k = (0, 0.5, 0.5): 3.39 mₑ along b, 20.2 along a and 250 along c, with a harmonic mean of 8.61. Their density-of-states mass, with all bands and valleys, is 16.1 mₑ. Two bands meet at the edge, to within 5 meV."], "on_the_method": {"known_error": "We have no test on crystals of molecules or on bands as narrow as its electrons' and holes', whose masses depend strongly on the functional, and whose real carriers often hop as small polarons."}}, "run_times": {"this_property": ["r²SCAN+rVV10 single point with band energies, 4 runs (12 atoms, 60 k-points): from 7 s (bands at 72 k-points) to 10 s (bands at 320 k-points) on 16 vCPUs (AMD EPYC), summing to 36 s.", "r²SCAN+rVV10 single point with band energies, 2 runs (12 atoms, 60 k-points): 7 s (bands at 1 k-point) and 10 s (bands at 36 k-points) on 4 vCPUs (AMD EPYC).", "BoltzTraP2, band interpolation and Boltzmann transport (12 atoms, 8 bands, 339 irreducible k-points): 8 s on 4 vCPUs (AMD EPYC).", "Together these used 11 vCPU-minutes."]}}